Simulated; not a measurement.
{"formula": "BaHf2F11", "space_group": "Ibam", "property": "plasma frequency and Fermi velocity", "method": {"name": "r²SCAN", "program": "The DFT code and BoltzTraP2 26.3.1", "known_error": "In our tests on 28 metals, its plasma frequencies missed the measured ones by 13% in the median and were mostly too high, most of all in the magnets Fe and FeSn, at 1.7 and 2.6 times the measured."}, "notes": ["BoltzTraP2 interpolated the bands from 1352 irreducible k-points. The sums over the Fermi surface are at 300 K, without spin–orbit coupling. The plasma frequency is Drude's, unscreened. All electrons are taken to have one mean free path λ, which isn't calculated. Correlations that make electrons heavier are left out.", "These are the figures of the magnetic order that is given, and can change much with that order.", "The remaining notes are on the crystal's structure and ground state.", "r²SCAN can give a metal moments that are too large, or that the real one lacks, and can choose the wrong order."], "caution": "The crystal's structure or ground state is in some doubt; see the notes after the results.", "structure": {"cell": {"a": 7.806, "b": 10.411, "c": 12.194}, "sites": [["Ba", "4a", 0, 0, 0.25], ["Hf", "8j", 0.1269, 0.3214, 0], ["F", "4d", 0.5, 0, 0], ["F", "8j", 0.1351, 0.718, 0], ["F", "16k", 0.1002, 0.1945, 0.1234], ["F", "16k", 0.2471, 0.0813, 0.3833]], "relaxed_in": "r²SCAN", "starting_structure": "a calculated one from the Alexandria database"}, "values": {"plasma_frequency_eV": 0.42, "rms_fermi_velocity_1e5_m_per_s": 0.34, "resistivity_times_mean_free_path_1e-16_ohm_m2": 107, "lowest_plasma_frequency_eV": 0.24, "highest_plasma_frequency_eV": 0.58, "resistivity_times_mean_free_path_along_best_axis_1e-16_ohm_m2": 65.5, "resistivity_times_mean_free_path_along_worst_axis_1e-16_ohm_m2": 228, "spin_polarisation_of_current_percent": -100}, "ground_state": {"method": "r²SCAN", "program": "dft", "energy_above_hull_meV_per_atom": 106, "magnetic_order": "ferromagnetic", "kind_of_order_is_decided_in_this_method": false}, "notes_on_the_results": {"notes": ["The plasma frequency is 0.58 eV along a, 0.38 along b and 0.24 along c, with a root mean square of 0.42.", "The resistivity times λ is 65.5 × 10⁻¹⁶ Ω m² along a, 121 along b and 228 along c, with a harmonic mean of 107.", "The mean plasma frequency is 0.00 eV for the majority spin and 0.42 eV for the minority spin, which add in squares. In these sums the two spins have 0.00 and 1.01 states per eV and atom. With one relaxation time, the current's spin polarisation is 100%, in favour of the minority spin.", "The remaining notes are on the crystal's structure and ground state.", "The magnetic order is undecided, since a rougher run with opposed spins, which are slight within the atomic spheres, ended near or below parallel spins and wasn't followed up.", "The ground state's Fermi level lies about 0.1 eV below a gap of about 7.5 eV, with 2 holes between them for every 28 atoms. The crystal's carriers and moments are those of holes in its anions' p bands. A functional without exact exchange spreads such holes too far, and so can a hybrid on the same symmetric structure. A real crystal would probably trap them, on single anions or in bonds between two, and not be a magnetic metal."]}, "run_times": {"this_property": ["r²SCAN single point with band energies, 14 runs (28 atoms, 192 k-points, spin-polarised): from 45 s (bands at 33 k-points) to 3.1 min (bands at 320 k-points) on 16 vCPUs (AMD EPYC), summing to 31 min.", "BoltzTraP2, band interpolation and Boltzmann transport, 5 runs (28 atoms): from 4 s (25 bands, 33 irreducible k-points) to 13 s (25 bands, 1,352 irreducible k-points) on 4 vCPUs (AMD EPYC), summing to 32 s.", "Together these used 8.2 vCPU-hours."]}}